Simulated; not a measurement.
{"property": "energy of a planar fault", "host": "Al3Sc", "host_structure": "L1₂", "fault": "superlattice intrinsic stacking fault on (1 1 1), with a shift of 1/3[-1 -1 2]", "series": ["The superlattice intrinsic stacking fault on (1 1 1), with a shift of 1/3[-1 -1 2] in L1₂ crystals", "Planar faults in L1₂ Al3Sc"], "definition": "The energy is the excess over the perfect crystal, for each unit of the fault's area.", "method": "r²SCAN, with plane waves and PAW, in a periodic cell of 40 atoms with no vacuum, and one fault in its 24 Å. The learned potential PET-MAD relaxed 4 shaken starts, and 4 in cells doubled in the plane. r²SCAN relaxed the ideal structure, the potential's lowest and a shake of the best, with the atoms and the cell's third vector free. No atom was added or removed. The plane waves faded out smoothly about a cutoff of 330 eV, with Gaussian smearing of 0.2 eV, and energies are taken to zero width. It was relaxed on 7×7×2 (generalised) k-points, and its energy is on 14×14×4 (generalised). The DFT code's search for lower electronic states ran on each final structure, and included magnetic ones. PBEsol, RPBE and LDA repeated it as single points on r²SCAN's structures, at 300, 300 and 300 eV. The structures were scaled by 0.996 for PBEsol, 1.013 for RPBE and 0.987 for LDA, which brings the pure host to that functional's own volume. There is no spin–orbit coupling, and no vibration or temperature. Neighbours are listed out to 3.53 Å, or to 1.22 times the nearest one's distance if that is more.", "known_errors": "This method missed its check against measurements. On 15 faults in eight ordered metals the median error was 41% (57 mJ/m²), 13 were too high, seven of them twofold or more, and only 52 of 75 pairs were in the right order. Cells half as long again moved 14 faults' energies by 1.2 mJ/m² (0.5%) on average, and at most by 9 (2.5%). A search with about three times the starts changed none of 19 boundaries drawn at random. A metal's expansion is an estimate, corrected by the finer mesh's stress and a guessed stiffness, and can differ by 0.05 Å from its relaxed structure's.", "fault_energy_mJ_per_m2": {"r2SCAN": 224, "PBEsol": 234, "RPBE": 197, "LDA": 259}, "agreement": "The methods agree on the sign. They span 62, or 27% of their mean size.", "at_the_fault_r2SCAN": {"energy_for_each_cell_of_the_plane_meV": 404.7, "area_of_that_cell_ang2": 28.93, "on_the_coarser_mesh_mJ_per_m2": 231, "expansion_along_the_normal_ang": -0.08, "nearest_inequivalent_atoms": [{"element": "Sc", "height_ang": -1.16, "neighbours_ang": "9 Al at 2.891, 3 Al at 2.910", "bader_charge_e": 1.28}, {"element": "Sc", "height_ang": 1.14, "neighbours_ang": "9 Al at 2.891, 3 Al at 2.910", "bader_charge_e": 1.28}, {"element": "Al", "height_ang": 1.16, "neighbours_ang": "2 Al at 2.744, 2 Al at 2.832, 2 Al at 2.854, 2 Sc at 2.891, 1 Sc at 2.910, 1 Sc at 2.919, 2 Al at 3.036", "bader_charge_e": -0.47}, {"element": "Al", "height_ang": 3.5, "neighbours_ang": "2 Al at 2.854, 2 Al at 2.877, 1 Sc at 2.881, 2 Al at 2.886, 3 Sc at 2.890, 2 Al at 2.903", "bader_charge_e": -0.37}, {"element": "Sc", "height_ang": 3.5, "neighbours_ang": "9 Al at 2.891, 3 Al at 2.919", "bader_charge_e": 1.26}]}, "starts_on_the_coarser_mesh_r2SCAN": [{"start": "the ideal structure", "atoms": 40, "energy_mJ_per_m2": 231, "sideways_move_from_the_ideal_ang": 0.0}, {"start": "the potential's lowest", "atoms": 40, "energy_mJ_per_m2": 231, "sideways_move_from_the_ideal_ang": 0.0}, {"start": "a shake of the best", "atoms": 40, "energy_mJ_per_m2": 221, "sideways_move_from_the_ideal_ang": 0.01, "ended": "as the one given"}], "perfect_crystal_r2SCAN": {"space_group": "Pm-3m (221)", "unstrained_cell_to_which_the_indices_refer": {"a_ang": 4.087, "b_ang": 4.087, "c_ang": 4.087, "alpha": 90.0, "beta": 90.0, "gamma": 90.0}, "bulk_modulus_at_fixed_shape_and_sites_GPa": 94, "atoms": [{"element": "Al", "neighbours_ang": "8 Al at 2.890, 4 Sc at 2.890", "bader_charge_e": -0.42}, {"element": "Sc", "neighbours_ang": "12 Al at 2.890", "bader_charge_e": 1.26}]}, "structure_r2SCAN": {"space_group": "R-3m (166)", "cell_ang": [[5.779, 0.0, 0.0], [2.89, 5.005, 0.0], [-2.89, -1.668, 23.551]], "atoms_ang": ["Al 4.336 4.176 1.211", "Al 5.782 1.672 1.211", "Al 7.228 4.176 1.211", "Sc 2.892 1.673 1.211", "Al 4.337 0.839 3.573", "Al 2.892 3.342 3.573", "Al 1.447 0.839 3.573", "Sc 5.782 3.342 3.570", "Al 1.448 2.507 5.932", "Al 2.892 0.006 5.932", "Al 4.337 2.507 5.932", "Sc 0.003 0.005 5.947", "Al 4.344 4.172 8.290", "Al 5.782 1.681 8.290", "Al 7.221 4.172 8.290", "Sc 2.892 1.673 8.297", "Al 4.410 0.797 10.632", "Al 2.892 3.426 10.632", "Al 1.375 0.797 10.632", "Sc 5.782 3.342 10.656", "Al 1.375 -0.787 12.979", "Al 0.003 1.589 12.979", "Al -1.369 -0.787 12.979", "Sc 2.892 1.673 12.955", "Al 4.331 0.843 15.321", "Al 2.892 3.334 15.321", "Al 1.454 0.843 15.321", "Sc 5.782 3.342 15.314", "Al 1.447 2.508 17.679", "Al 2.892 0.004 17.679", "Al 4.338 2.508 17.679", "Sc 0.003 0.005 17.664", "Al 1.447 -0.829 20.038", "Al 0.003 1.673 20.038", "Al -1.442 -0.829 20.038", "Sc 2.892 1.673 20.041", "Al 4.338 0.838 22.400", "Al 2.892 3.343 22.400", "Al 1.447 0.838 22.400", "Sc 5.782 3.342 22.400"]}, "run_times": ["r²SCAN relaxation of the perfect crystal, in the DFT code (4 atoms): 14 s on 8 vCPUs (AMD EPYC).", "a search of a boundary's structures on the learned potential PET-MAD (40 atoms): 38 s on 16 vCPUs (Intel Xeon).", "r²SCAN relaxation of a fault, with single points of it and of the perfect crystal, in the DFT code (40 atoms): 290 s on 16 vCPUs (AMD EPYC).", "PBEsol search for the perfect crystal's volume, in the DFT code (4 atoms): 5 s on 8 vCPUs (AMD EPYC).", "PBEsol single points on r²SCAN's structures, in the DFT code (40 atoms): 62 s on 16 vCPUs (AMD EPYC).", "RPBE search for the perfect crystal's volume, in the DFT code (4 atoms): 6 s on 8 vCPUs (AMD EPYC).", "RPBE single points on r²SCAN's structures, in the DFT code (40 atoms): 65 s on 16 vCPUs (AMD EPYC).", "LDA search for the perfect crystal's volume, in the DFT code (4 atoms): 5 s on 8 vCPUs (AMD EPYC).", "LDA single points on r²SCAN's structures, in the DFT code (40 atoms): 52 s on 16 vCPUs (AMD EPYC)."]}